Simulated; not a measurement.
{"formula": "NaBiVCl6", "space_group": "P-31c", "property": "magnetic ordering temperature, exchange couplings and magnons", "method": {"name": "r²SCAN+U+rVV10 (U = 1 eV on V) fit to collinear orders' energies, with a classical Monte Carlo", "program": "The DFT code and UppASD 6.0.2", "known_error": "On oxides and fluorides with a U it was mostly too low, and came within a quarter of the measured ordering temperature for 7 of 9 in our first test but only 1 of 11 in a second, where it gave 0.1 to 2 times the measured one, and it was far too high for a ferromagnetic iodide."}, "notes": ["These values belong to the calculated collinear order, which may well not be the real one, and another order would have others.", "The couplings are from the energies of collinear orders, with the relaxed crystal held. 9 runs were made, in cells of up to 36 atoms. The k-meshes have 12 to 32 points.", "The Curie–Weiss temperature is much rougher than an ordering temperature, and can have the wrong sign where couplings compete.", "A coupling's neighbours are the number of such pairs that an atom of its first site has, on average.", "With the same couplings, quantum spins S would have mean-field and Curie–Weiss temperatures (S + 1)/S times as large as these classical ones.", "With a U the couplings and magnons may still be too strong. Classical spins order too low, which can hide that in the temperature.", "The values leave out spin–orbit coupling.", "The remaining notes are on the crystal's structure and ground state.", "In our tests on five chlorides and bromides, the gap in r²SCAN with a U was up to 1.5 eV too narrow.", "With spin–orbit coupling a gap in r²SCAN+U+rVV10 is usually too narrow, so it needn't be nearer the real one than the gap without.", "r²SCAN+U+rVV10 can choose the wrong magnetic order, or give one to a crystal that really has none."], "caution": "The crystal's structure or ground state is in some doubt; see the notes after the results.", "structure": {"cell": {"a": 6.658, "c": 11.971}, "sites": [["Na", "2b", 0, 0, 0], ["Bi", "2c", "1/3", "2/3", 0.25], ["V", "2d", "2/3", "1/3", 0.25], ["Cl", "12i", 0.0251, 0.3634, 0.6283]], "relaxed_in": "r²SCAN+U+rVV10 (U = 1 eV on V)", "starting_structure": "a calculated one from the Alexandria database"}, "values": {"curie_temperature_K": 0.88, "mean_field_temperature_K": 1.2, "curie_weiss_temperature_K": 1.2, "model_keeps_the_order": true, "magnon_bandwidth_meV": 0.39, "spin_wave_stiffness_meV_Å2": 1.4, "exchange_stiffness_pJ_per_m": 0.01, "mean_spins_with_what_they_induce_μB": {"V": 3.0}, "chief_couplings": [{"pair": "V–V", "distance_Å": 6.66, "neighbours": 6, "J_meV": 0.0}, {"pair": "V–V", "distance_Å": 7.11, "neighbours": 6, "J_meV": 0.05}]}, "ground_state": {"method": "r²SCAN+U+rVV10", "program": "dft", "energy_above_hull_meV_per_atom": 7, "magnetic_order": "ferromagnetic", "kind_of_order_is_decided_in_this_method": false}, "notes_on_the_results": {"notes": ["They are fitted to E = −Σ J e·e over pairs of unit vectors, so a positive J favours parallel spins. There are 2 couplings, out to 7.1 Å, which take in those of longer bonds. The fit misses the energies by 0.00 meV per spin, where those energies span 0.30 meV per spin.", "All of one atom's couplings add up to: V +0.31 meV.", "In the model this order is stable against every small turn, so no spiral, canting or other order lies lower.", "The magnons are from linear spin-wave theory without anisotropy. Their stiffness is the geometric mean of three principal values that run from 0.84 to 3.5 meV Å².", "The remaining notes are on the crystal's structure and ground state.", "The magnetic order is undecided, since the lowest states are too close to rank with confidence.", "The gap depends on the order: in r²SCAN+U+rVV10 and on the same k-points, another state, with opposed spins and no net moment, has a gap that is 0.07 eV wider."]}, "run_times": {"this_property": ["r²SCAN+U+rVV10 single point, 2 runs (18 atoms, 32 k-points, spin-polarised): 10 to 11 s each on 4 vCPUs (AMD EPYC).", "r²SCAN+U+rVV10 single point, 7 runs (36 atoms, spin-polarised): from 7 s (16 k-points) to 11 s (12 k-points) on 16 vCPUs (AMD EPYC), summing to 61 s.", "UppASD, classical Heisenberg Monte Carlo temperature scan with the model's ground state and spin waves (2 spins and 12 couplings per cell, supercells of some thousands of spins): 18 s on 16 vCPUs (AMD EPYC).", "Together these used 22 vCPU-minutes."]}}